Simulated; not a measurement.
{"material": "amorphous SiO₂/largely crystalline HfO₂ with an oxide layer of Ge", "family": "dipole layers between amorphous silica and largely crystalline hafnia", "design": {"dopant": "Ge", "codopant": null, "share": 50}, "added_cations_1e14_per_cm2": {"Ge": 7.26}, "method": "Learned potentials made this structure. NEP89 quenched the two films, and PET-MAD relaxed them, and then, with every mass set to 25 u, melted the middle of the stack at 5000 K, held it at 3200 K for 4.5 ps, cooled it to 1400 K in 9 ps and then to 100 K, and relaxed it. r²SCAN at 500 eV (PAW, Γ point, dipole correction) then relaxed it for up to 12 steps, towards 0.12 eV/Å. Atoms tagged 0 stayed where the potentials put them, and those tagged 2 moved as one body. The undoped stacks' and crystalline oxides' values were calculated beforehand in the DFT code, with the same PAW files. A threshold shift is the vacuum step of a blank, which is the same stack with a layer of HfO₂, less this stack's.", "check_against_measurements": "This method missed its check: for six elements, differences between mean shifts were 0.32 V off, where 0.25 was allowed and predicting no change gives 0.44. That supports a large change's direction, and not its size. The other quantities are unchecked. No measured shift was compared for Ge.", "limits": "There is no silicon channel, gate metal or fixed charge, and the layer was put at the interface by hand. The potentials have no explicit long-range electrostatics. PET-MAD's energies favour large dipoles more than r²SCAN's do, so it probably exaggerates differences between layers. The slab's free faces can set its gap. The melt's height is fixed by an assumed volume for each oxide, which the added thickness mostly repeats.", "note": "This is one small glass. Its step scatters from glass to glass by 0.6 to 1.2 V, depending on the layer, so only the mean of many is a prediction. A state's shares are as the DFT code divides it among the atoms, and another division would give other shares.", "zero_of_the_shifts": "The blank only adds HfO₂ to HfO₂, which should shift nothing, yet its vacuum step lies 0.26 ± 0.05 V from that of the stack with no layer, for an unknown cause. So the zero of these shifts is unsure by about that much, and those from the blank were mostly more negative than the measured ones.", "threshold_shift_of_all_cells_V": {"mean": 0.011, "standard_error": 0.078, "cells": 122, "mean_from_the_stack_with_no_layer": 0.277}, "r2SCAN": {"vacuum_step_hafnia_less_silica_eV": -2.069, "slab_gap_eV": 3.589, "highest_filled_state_shares": {"O": 0.96, "Si": 0.03, "Hf": 0.0, "Ge": 0.0}, "lowest_empty_state_shares": {"O": 0.54, "Si": 0.0, "Hf": 0.2, "Ge": 0.25}, "threshold_shift_V": 0.78, "largest_force_left_eV_per_angstrom": 0.048, "dopants": {"Ge": {"effective_coordination_number": 4.07, "oxygen_bond_angstrom": 1.769, "share_of_its_oxygens_on_Si": 0.32, "share_of_its_oxygens_on_Hf": 0.61}}, "Si_O_Si_bridges": 42, "oxygens_on_one_Si": 12, "O_O_bonds": 0}, "structure_from_the_learned_potentials": {"cell_angstrom": [10.5, 10.5, 29.0], "elements": "O O O Si O Si Si Si Si O O O Si O O Si O O Si O Si O O Si O Si O Si O Si O O O O O Si O O Si O Si O O O O O O Si O O O O O O O Si O Si Si Si Si O Si O O O O O Si O O O O Hf O Hf Hf O O O O O O O O O Hf Hf O O O Hf O Hf O O O O Hf O Hf O O O Hf O Hf Hf O O O O Hf Hf Hf O Hf Hf O Hf O O O Hf Hf Hf O O O Hf O Hf O O O O O O O O Hf O O O O Ge Ge Ge O O O O Ge Ge O O Ge O O O O O Ge Ge O O O O", "tags": "101001111001011111000011000010001111110101010010000100011110101101010100221221221222211121211122222122112111212212211112111122121221112121111222111111111111111111111111", "positions_angstrom": [[0.559, 5.823, 12.443], [8.64, 5.703, 7.496], [1.956, 9.748, 9.101], [5.654, 4.928, 6.686], [6.681, 10.021, 8.795], [6.423, 0.119, 11.705], [4.633, 3.922, 10.738], [1.334, 7.206, 12.06], [1.885, 4.874, 9.237], [6.353, 4.644, 8.132], [8.553, 8.902, 7.378], [0.868, 4.153, 10.241], [1.719, 0.686, 8.477], [0.026, 3.816, 14.349], [7.899, 6.49, 11.732], [9.052, 0.73, 10.822], [5.041, 2.643, 9.832], [9.763, 2.098, 10.412], [2.967, 1.622, 5.908], [2.766, 3.223, 5.597], [8.082, 9.222, 8.875], [2.188, 3.916, 7.966], [7.622, 7.849, 9.638], [0.766, 2.61, 10.665], [8.873, 7.211, 5.349], [7.969, 4.474, 8.343], [9.904, 9.843, 5.337], [2.728, 4.519, 6.55], [9.444, 6.13, 14.377], [0.227, 0.651, 5.878], [0.451, 7.987, 6.718], [4.494, 1.259, 5.414], [8.747, 4.301, 12.466], [9.198, 10.067, 9.703], [8.309, 4.531, 9.896], [2.462, 8.273, 9.422], [1.683, 1.696, 9.713], [7.189, 9.193, 11.811], [8.563, 2.838, 5.955], [3.284, 0.813, 12.914], [8.208, 5.837, 5.925], [5.148, 0.212, 10.694], [2.876, 1.287, 7.502], [5.98, 0.655, 13.148], [8.455, 3.114, 7.569], [5.592, 3.574, 5.821], [3.902, 3.505, 12.13], [9.53, 8.482, 6.164], [0.432, 0.506, 7.493], [6.58, 5.996, 5.878], [1.726, 0.815, 5.216], [1.387, 7.526, 10.44], [4.114, 5.325, 6.812], [0.811, 6.047, 8.504], [7.326, 1.817, 5.54], [7.03, 7.708, 11.152], [4.439, 9.064, 13.032], [4.521, 0.078, 13.621], [4.135, 7.965, 11.862], [1.43, 6.865, 7.252], [9.959, 4.978, 13.371], [1.761, 5.754, 6.101], [7.697, 4.913, 11.361], [3.435, 4.9, 9.976], [8.563, 4.352, 5.269], [5.531, 7.232, 11.533], [5.712, 1.647, 7.653], [3.755, 8.442, 10.352], [5.797, 2.002, 6.082], [0.72, 8.51, 12.815], [2.737, 7.598, 7.883], [9.898, 2.016, 5.574], [8.166, 3.052, 21.971], [9.64, 10.051, 23.356], [6.564, 4.807, 20.265], [9.641, 3.051, 23.356], [1.802, 8.301, 22.252], [4.207, 8.497, 20.009], [0.435, 4.799, 23.723], [2.915, 6.551, 21.968], [6.736, 8.191, 20.12], [5.636, 6.553, 21.774], [8.494, 1.302, 23.784], [3.243, 4.801, 23.782], [8.164, 6.554, 21.972], [7.463, 1.16, 10.954], [5.634, 3.083, 19.609], [5.383, 6.485, 19.741], [0.435, 8.302, 23.726], [9.567, 4.741, 19.172], [5.635, 10.052, 21.775], [5.575, 10.11, 19.666], [7.976, 4.934, 16.372], [0.283, 6.538, 19.525], [0.389, 3.05, 21.768], [5.683, 1.301, 23.731], [2.917, 3.052, 21.967], [8.495, 8.304, 23.784], [4.389, 3.05, 23.358], [4.361, 1.391, 19.895], [7.052, 1.303, 22.26], [3.242, 1.302, 23.781], [2.665, 2.862, 14.633], [7.342, 3.115, 18.386], [7.054, 4.802, 22.258], [6.849, 6.391, 18.357], [9.514, 7.513, 15.672], [0.311, 10.07, 19.622], [0.386, 10.05, 21.769], [9.813, 2.872, 17.399], [0.387, 6.552, 21.769], [8.496, 4.804, 23.783], [8.05, 8.092, 18.494], [7.05, 8.303, 22.261], [1.804, 4.8, 22.252], [1.638, 1.268, 20.032], [3.377, 5.348, 17.424], [0.499, 3.082, 19.542], [5.086, 5.461, 16.235], [4.386, 10.051, 23.359], [1.526, 8.241, 20.169], [4.342, 4.705, 19.118], [2.087, 9.753, 18.354], [1.15, 3.164, 15.828], [1.803, 1.302, 22.252], [9.64, 6.552, 23.355], [7.47, 7.642, 16.296], [5.684, 4.801, 23.728], [1.637, 1.128, 16.689], [4.387, 6.55, 23.358], [5.638, 3.051, 21.774], [2.982, 1.271, 18.366], [1.897, 6.713, 18.296], [4.649, 10.358, 17.826], [3.242, 8.301, 23.78], [7.253, 9.906, 18.378], [0.434, 1.302, 23.723], [6.88, 1.284, 19.998], [1.356, 4.843, 20.175], [9.555, 8.418, 19.8], [8.22, 1.183, 18.199], [2.914, 10.052, 21.968], [8.163, 10.052, 21.971], [5.682, 8.301, 23.733], [0.755, 8.542, 15.98], [0.62, 10.249, 16.264], [2.873, 8.185, 18.848], [6.639, 6.096, 16.597], [1.866, 4.912, 16.272], [2.011, 3.106, 18.203], [0.302, 0.412, 14.647], [9.59, 0.249, 12.235], [5.779, 1.074, 9.272], [2.782, 2.477, 12.966], [4.582, 2.373, 17.418], [4.208, 7.167, 18.013], [8.63, 4.164, 17.784], [1.215, 2.457, 12.196], [2.924, 7.055, 12.448], [9.63, 6.977, 17.746], [4.509, 0.288, 15.223], [9.674, 1.334, 19.664], [5.367, 0.977, 16.581], [10.15, 9.728, 13.499], [9.851, 10.271, 17.607], [8.934, 8.953, 14.445], [6.096, 4.552, 11.254], [7.064, 1.201, 16.487]]}, "structure_after_r2SCAN": {"cell_angstrom": [10.5, 10.5, 29.0], "elements": "O O O Si O Si Si Si Si O O O Si O O Si O O Si O Si O O Si O Si O Si O Si O O O O O Si O O Si O Si O O O O O O Si O O O O O O O Si O Si Si Si Si O Si O O O O O Si O O O O Hf O Hf Hf O O O O O O O O O Hf Hf O O O Hf O Hf O O O O Hf O Hf O O O Hf O Hf Hf O O O O Hf Hf Hf O Hf Hf O Hf O O O Hf Hf Hf O O O Hf O Hf O O O O O O O O Hf O O O O Ge Ge Ge O O O O Ge Ge O O Ge O O O O O Ge Ge O O O O", "tags": "101001111001011111000011000010001111110101010010000100011110101101010100221221221222211121211122222122112111212212211112111122121221112121111222111111111111111111111111", "positions_angstrom": [[0.478, 5.762, 12.433], [8.64, 5.703, 7.496], [1.967, 9.752, 9.11], [5.654, 4.928, 6.686], [6.681, 10.021, 8.795], [6.372, 0.086, 11.721], [4.586, 3.883, 10.738], [1.282, 7.131, 12.044], [1.858, 4.86, 9.231], [6.353, 4.644, 8.132], [8.553, 8.902, 7.378], [0.807, 4.146, 10.201], [1.719, 0.686, 8.477], [-0.096, 3.719, 14.302], [7.855, 6.463, 11.728], [9.022, 0.717, 10.831], [5.006, 2.601, 9.842], [9.709, 2.096, 10.423], [2.967, 1.622, 5.908], [2.766, 3.223, 5.597], [8.082, 9.222, 8.875], [2.188, 3.916, 7.966], [7.609, 7.858, 9.653], [0.713, 2.61, 10.644], [8.873, 7.211, 5.349], [7.969, 4.474, 8.343], [9.904, 9.843, 5.337], [2.728, 4.519, 6.55], [9.369, 6.038, 14.399], [0.227, 0.651, 5.878], [0.451, 7.987, 6.718], [4.494, 1.259, 5.414], [8.652, 4.255, 12.463], [9.182, 10.078, 9.695], [8.286, 4.518, 9.9], [2.429, 8.26, 9.417], [1.647, 1.694, 9.715], [7.135, 9.16, 11.848], [8.563, 2.838, 5.955], [3.179, 0.772, 12.84], [8.208, 5.837, 5.925], [5.124, 0.166, 10.683], [2.876, 1.287, 7.502], [5.857, 0.579, 13.162], [8.455, 3.114, 7.569], [5.592, 3.574, 5.821], [3.889, 3.455, 12.154], [9.53, 8.482, 6.164], [0.432, 0.506, 7.493], [6.58, 5.996, 5.878], [1.726, 0.815, 5.216], [1.34, 7.525, 10.441], [4.114, 5.325, 6.812], [0.811, 6.047, 8.504], [7.326, 1.817, 5.54], [6.993, 7.692, 11.153], [4.302, 8.989, 13.03], [4.382, 0.01, 13.577], [4.074, 7.885, 11.851], [1.43, 6.865, 7.252], [9.873, 4.918, 13.348], [1.761, 5.754, 6.101], [7.639, 4.889, 11.345], [3.385, 4.868, 10.007], [8.563, 4.352, 5.269], [5.497, 7.2, 11.54], [5.712, 1.647, 7.653], [3.724, 8.382, 10.348], [5.797, 2.002, 6.082], [0.687, 8.411, 12.855], [2.737, 7.598, 7.883], [9.898, 2.016, 5.574], [7.813, 3.036, 21.926], [9.287, 10.035, 23.31], [6.229, 4.794, 20.213], [9.288, 3.035, 23.31], [1.449, 8.285, 22.207], [3.887, 8.485, 19.996], [0.082, 4.783, 23.678], [2.562, 6.535, 21.922], [6.425, 8.16, 20.062], [5.283, 6.537, 21.728], [8.141, 1.287, 23.739], [2.89, 4.785, 23.736], [7.811, 6.538, 21.926], [7.443, 1.127, 11.032], [5.321, 3.073, 19.542], [5.082, 6.483, 19.678], [0.082, 8.286, 23.681], [9.254, 4.724, 19.134], [5.282, 10.036, 21.729], [5.274, 10.093, 19.618], [7.704, 4.924, 16.316], [-0.008, 6.503, 19.479], [0.036, 3.035, 21.722], [5.33, 1.285, 23.685], [2.564, 3.036, 21.922], [8.142, 8.288, 23.739], [4.036, 3.034, 23.312], [4.048, 1.375, 19.876], [6.7, 1.287, 22.214], [2.889, 1.286, 23.736], [2.561, 2.794, 14.624], [7.044, 3.11, 18.344], [6.701, 4.786, 22.212], [6.553, 6.38, 18.284], [9.323, 7.454, 15.648], [-0.006, 10.044, 19.582], [0.033, 10.034, 21.723], [9.508, 2.838, 17.389], [0.034, 6.536, 21.724], [8.143, 4.788, 23.738], [7.762, 8.083, 18.448], [6.698, 8.287, 22.216], [1.452, 4.784, 22.207], [1.314, 1.253, 19.994], [3.142, 5.405, 17.32], [0.181, 3.057, 19.473], [4.838, 5.53, 16.137], [4.033, 10.035, 23.313], [1.21, 8.219, 20.124], [4.058, 4.713, 19.001], [1.792, 9.739, 18.333], [1.016, 3.098, 15.772], [1.45, 1.286, 22.206], [9.287, 6.536, 23.31], [7.271, 7.647, 16.247], [5.331, 4.785, 23.683], [1.383, 1.092, 16.675], [4.034, 6.534, 23.313], [5.286, 3.035, 21.728], [2.683, 1.253, 18.357], [1.643, 6.67, 18.284], [4.358, 10.347, 17.795], [2.889, 8.285, 23.734], [6.976, 9.895, 18.357], [0.082, 1.286, 23.678], [6.556, 1.28, 19.944], [1.033, 4.806, 20.13], [9.242, 8.407, 19.767], [7.93, 1.177, 18.145], [2.561, 10.036, 21.923], [7.81, 10.036, 21.926], [5.33, 8.285, 23.688], [0.548, 8.477, 16.023], [0.399, 10.191, 16.257], [2.575, 8.173, 18.815], [6.4, 6.118, 16.515], [1.648, 4.886, 16.201], [1.702, 3.07, 18.155], [0.183, 0.308, 14.617], [9.626, 0.184, 12.196], [5.74, 1.041, 9.258], [2.722, 2.447, 12.94], [4.29, 2.355, 17.391], [3.937, 7.223, 17.948], [8.335, 4.15, 17.735], [1.164, 2.492, 12.176], [2.871, 6.944, 12.413], [9.369, 6.943, 17.735], [4.274, 0.214, 15.181], [9.356, 1.29, 19.63], [5.063, 0.964, 16.538], [10.076, 9.622, 13.459], [9.576, 10.245, 17.548], [8.814, 8.861, 14.36], [6.043, 4.53, 11.243], [6.759, 1.188, 16.461]]}, "run_times": ["melt and quench of 2 cells with the learned potential PET-MAD, 64 runs (168 atoms): 2,081 to 5,471 s each on 4 vCPUs (AMD EPYC, Intel Xeon).", "r²SCAN relaxation, 127 runs (168 atoms): 105 to 749 s each on 16 vCPUs (AMD EPYC, Intel Xeon).", "HSE06 single point, 4 runs (168 atoms): 431 to 1,491 s each on 16 vCPUs (AMD EPYC, Intel Xeon)."]}